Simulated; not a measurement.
{"formula": "PbGaSbO6", "space_group": "P-31c", "property": "refractive index and optical absorption", "method": {"name": "r²SCAN by independent particles, moved to HSE06's gap, without excitons, local fields, phonons or spin–orbit coupling", "program": "dft", "known_error": "In our tests on 54 crystals with direct gaps over 1.2 eV, it missed the refractive index measured below the gap by 3% on average, while Abbe numbers were about a quarter too high, and absorption near the edge was often only half the measured."}, "notes": ["The onsets share the error of HSE06's gap. In our tests on 31 oxides and halides of Zn, Cd, Ga, In, Ge, Sn or Sb, HSE06's gap was nearly always narrower than the measured one, by 0.55 eV on average."], "caution": "Some of these results are doubtful; see the notes after them.", "structure": {"cell": {"a": 5.154, "c": 9.181}, "sites": [["Pb", "2b", 0, 0, 0], ["Ga", "2c", "1/3", "2/3", 0.25], ["Sb", "2d", "2/3", "1/3", 0.25], ["O", "12i", 0.0012, 0.3553, 0.1338]], "relaxed_in": "r²SCAN", "starting_structure": "a calculated one from the Alexandria database"}, "values": {"refractive_index_at_long_wavelengths": 2.21, "electronic_permittivity": 4.9, "refractive_index_at_589_nm": 2.34, "refractive_index_at_589_nm_by_polarisation": {"across c": 2.4, "along c": 2.22}, "birefringence_at_long_wavelengths": 0.014, "birefringence_at_589_nm": 0.179, "abbe_number": null, "onset_of_direct_absorption_at_1_per_μm_eV": 1.55, "onset_above_band_gap_eV": 0.09, "onset_of_direct_absorption_at_10_per_μm_eV": 3.81, "direct_absorption_at_589_nm_per_μm": 4.1, "efficiency_of_an_ideal_solar_cell_0.5_μm_thick_by_direct_absorption_percent": 27.5}, "ground_state": {"method": "r²SCAN", "program": "dft", "energy_above_hull_meV_per_atom": 22, "magnetic_order": "none"}, "notes_on_the_results": {"notes": ["Every transition is moved up by 0.98 eV, which makes the least direct gap 1.52 eV, as in HSE06. The band gap in HSE06 is 1.47 eV, and without phonons nothing is absorbed between the two.", "The transition across r²SCAN's least direct gap, at Γ, is allowed: its Kane energy 2|p|²/m is 1.10 eV, as a mean over polarisations (0.00 across c and 3.3 along c). That is summed over the 3 transitions within about 0.03 eV of the lowest.", "Some polarisation reaches 1 per μm at 1.52 eV, and at 1.97 eV all of them do, a spread of 0.45 eV. By axis, it is first reached at 1.97 eV across c and 1.52 eV along c.", "Up to 9 eV, the mean ε₂, smoothed by 0.1 eV, has peaks of 4.7 at 4.6 eV and 2.8 at 7.4 eV.", "Light of 589 nm lies above the direct gap, so the index there is the real part of a complex one, which we haven't tested and which can change fast with the wavelength. The mean index doesn't rise from 656 nm to 486, where it is 2.34 and 2.29, so it has no Abbe number.", "Sunlight (AM1.5G) offers 30.2 mA/cm² above the band gap of 1.47 eV, of which a film 500 nm thick on a mirror, with no reflection at its front, absorbs 25.7 by direct transitions. With only the radiative loss of a perfect absorber with that gap, a film's efficiency would be 27.5%. That is as uncertain as the absorption near the edge.", "The shift exceeds the gap that it corrects, so the strength of the absorption near the edge is uncertain. If p, d or f levels of Pb and Sb form a band edge, spin–orbit coupling mixes them, which can shrink the spread between polarisations.", "The remaining notes are on the crystal's structure and ground state.", "In r²SCAN, a gap as narrow as this crystal's is often half the real one, or less."]}, "run_times": {"this_property": ["HSE06 single point with band energies (18 atoms, 75 k-points, bands at 4 k-points): 66 s on 16 vCPUs (Intel Xeon).", "r²SCAN single point with independent-particle optics (18 atoms, 196 k-points, 127 bands, k·p interpolation between the k-points): 89 s on 4 vCPUs (Intel Xeon).", "r²SCAN single point with independent-particle optics (18 atoms, 196 k-points, 1 k-point for the optics, 23 empty bands): 35 s on 4 vCPUs (Intel Xeon).", "Together these used 26 vCPU-minutes."]}}